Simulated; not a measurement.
{"formula": "TiGeTe6", "space_group": "C2/m", "property": "point defect", "of": {"defect": "Ti vacancy"}, "method": {"name": "r²SCAN+rVV10 supercell at one k-point, searched from several starting structures in PBEsol, corrected for its size, and set against HSE06's band edges", "program": "VASP 6.6.1, with our DFT code for the band edges and the permittivity, and pydefect 0.10.1 for the correction"}, "notes": ["Two or more of the vacancy's holes can bond the anions around it in many ways, and the search began from few of those. In our tests on cations' vacancies a wider one lowered some states by over 1 eV, and changed the stable charges of 25 of 38, mostly by adding a positive one low in the gap. So at the charges that hold that many holes the energy may be too high, and a stable charge or a level may be missing or wrong. Whether a charge more positive than −1 is stable isn't known, since that turns on an energy that this method can't give."], "caution": "Some of these results are doubtful; see the notes after them.", "structure": {"cell": {"a": 14.289, "b": 3.916, "c": 17.631, "beta": 104.96}, "sites": [["Ti", "4i", 0.2357, 0, 0.2598], ["Ge", "4i", 0.2203, 0, 0.4066], ["Te", "4i", 0.0893, 0, 0.1163], ["Te", "4i", 0.1281, 0, 0.6545], ["Te", "4i", 0.1831, 0, 0.8202], ["Te", "4i", 0.3456, 0, 0.9812], ["Te", "4i", 0.3746, 0, 0.5361], ["Te", "4i", 0.4149, 0, 0.7459]], "relaxed_in": "r²SCAN+rVV10", "starting_structure": "a calculated one from the Materials Project"}, "values": {"host_band_gap_eV": 0.56, "stable_charges": [-1, -2, -4], "further_charges_may_be_stable": true, "transition_levels": [{"charges": "-1/-2", "above_valence_band_eV": null, "below_conduction_band_eV": null}, {"charges": "-2/-4", "above_valence_band_eV": 0.53, "below_conduction_band_eV": 0.03}], "formation_energy_with_fermi_level_at_valence_band_top_eV": {"-1": null, "-2": 1.67, "-4": 2.73}, "formation_energy_with_fermi_level_in_mid_gap_eV": 1.11, "growth_for_these_energies": {"favours_the_defect": "most", "chemical_potentials_from_elements_at_0_K_eV": {"Ti": -2.6}, "in_equilibrium_with": ["elemental Te", "solid GeTe from Alexandria"]}, "opposite_growth": {"chemical_potentials_from_elements_at_0_K_eV": {"Ti": -2.42}, "in_equilibrium_with": ["solid GeTe from Alexandria", "solid TiTe₂ from the Materials Project"], "adds_to_formation_energy_eV": 0.17}}, "ground_state": {"method": "r²SCAN+rVV10", "program": "our DFT code", "energy_above_hull_meV_per_atom": 0, "magnetic_order": "none"}, "notes_on_the_results": {"notes": ["Charges from +2 to −4 were calculated, in a supercell of 80 atoms whose images lie 12.1 Å apart. There, at one mean-value k-point, away from Γ, VASP relaxed 18 defect structures with PBEsol, and then, with r²SCAN+rVV10, the best at each charge that the defect held. A relaxation stops, often at its first step in the second functional, once it is predicted to gain under 4 meV more in the first or 8 meV in the second, and that gain is counted. One that runs out of steps may have up to 50 meV left. The size correction (after Kumagai and Oba) uses a static permittivity of 9 to 66 by axis, from our DFT code's perturbation theory with r²SCAN. That functional gives this crystal a direct gap of only 0.53 eV, so the permittivity is a rough one, from a coarse k-mesh that avoids the points of high symmetry.", "Aligned by the mean electrostatic potential, HSE06's valence-band top lies 0.06 eV below r²SCAN+rVV10's, and its conduction-band bottom 0.12 eV above r²SCAN+rVV10's, whose gap is 0.38 eV with the supercell's settings. These values leave out spin–orbit coupling, which narrows the ground state's gap by 0.05 eV. Unless it is said below, a deep level stays put while those edges move, so its depth changes by that edge's shift.", "The level (−1/−2) isn't settled: at a charge of −1, its hole might trap itself in so polar a crystal, and no distortion that would trap it was calculated. The level (−2/−4) is where those two charges cross, but the charge −3 may be stable between them, since its hole might trap itself in so polar a crystal, and no distortion that would trap it was calculated. The charge of −2 may not be stable at all, since the state at a charge of −3 may lie lower. It isn't known whether the defect can turn positive.", "At a charge of −2, one Te atom nearby moves 1.1 Å towards the site, and then has 6 Te at 2.96 to 3.13 Å. At a charge of −4, one Te atom nearby moves 1.8 Å towards the site, and then has 4 Te at 2.90 to 3.04 Å and 1 Ge at 3.07 Å.", "At a charge of +2 it or the atoms near it can rearrange, but the best such structure that was found misses being stable by 0.58 eV where it comes nearest: its nearest Ge (at first 2.65 Å away) moves about 0.2 Å inwards, and its 7 nearest Te (at first 2.83 to 2.90 Å away) move about 0.05 Å outwards.", "These further numbers aren't settled. A state at a charge of −3 isn't counted, since a carrier might trap itself more deeply. If it is counted, then by r²SCAN+rVV10's own states, at +2, +1, −2, −3 and −4, the metastable (−3/−4) lies 0.11 eV below the conduction-band bottom. A carrier in a wide orbital is counted from its band edge there, and moves with it from r²SCAN to HSE06. The energy of so spread a hole depends on the cell. At its one k-point, the perfect crystal's highest filled level lies 0.04 eV below the valence-band top. With a calculated band mass of 0.52 free-electron masses, a hydrogen-like model would bind the hole at a charge of −1 by roughly 0.036 eV.", "These numbers aren't settled, and are only for information. With the Fermi level at the valence-band top, the formation energy came out at 2.20 eV at a charge of +2, 1.91 eV at +1, 1.63 eV or less at 0 and 1.64 eV or less at −1. A bound isn't a run's energy, but that of the next charge with a weakly bound carrier added.", "The level (−2/−4) lies inside r²SCAN's own conduction band, and would leave the gap if it moved with that edge to HSE06's. The level (−2/−4) lies so near the conduction-band bottom that the charge −4 may not be stable. Only the nearest neighbours are listed, so longer bonds may be left out.", "The remaining notes are on the crystal's structure and ground state.", "In r²SCAN+rVV10, a gap as narrow as this crystal's is often half the real one, or less."], "on_the_method": {"known_error": "This sort of defect wasn't checked systematically, but donors' levels deeper than 0.1 eV were 0.4 eV from measured ones on average, and anion vacancies' 0.6 eV; formation energies were 0.5 eV off for Schottky and Frenkel pairs, nearly all in halides, and a like calculation of neutral oxygen vacancies was 0.8 eV off."}}, "run_times": {"this_property": ["Our DFT code, r²SCAN single point (16 atoms, 24 k-points): 12 s on 4 vCPUs (AMD EPYC).", "Our DFT code, r²SCAN single point (16 atoms, 90 k-points): 7 s on 16 vCPUs (AMD EPYC).", "Our DFT code, r²SCAN single point with band energies, 4 runs (16 atoms, 60 k-points): from 11 s (bands at 11 k-points) to 37 s (bands at 88 k-points) on 16 vCPUs (AMD EPYC), summing to 91 s.", "Our DFT code, HSE06 single point with band energies (16 atoms, 40 k-points, bands at 9 k-points): 6.9 min on 32 vCPUs (AMD EPYC).", "Our DFT code, HSE06 single point (16 atoms, 40 k-points): 4.3 min on 32 vCPUs (AMD EPYC).", "Our DFT code, r²SCAN single point with band energies (16 atoms, 48 k-points, bands at 4 k-points): 25 s on 4 vCPUs (AMD EPYC).", "Our DFT code, r²SCAN DFPT permittivity and Born charges with their ground state (16 atoms, 24 k-points): 7.0 min on 16 vCPUs (AMD EPYC).", "Our DFT code, r²SCAN DFPT Γ-point phonons with their ground state (16 atoms, 24 k-points): 36 min on 16 vCPUs (AMD EPYC).", "pydefect, finite-size charge corrections, 20 runs: 2 to 5 s each on 4 vCPUs (AMD EPYC), summing to 64 s.", "Its runs, timed or not, include those on the perfect crystal, and any on an element, but not those behind its hull of competing phases."]}}